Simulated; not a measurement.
{"formula": "Sr4InS5", "space_group": "I4", "property": "electric field gradients and quadrupole couplings", "method": {"name": "r²SCAN+rVV10", "program": "dft", "known_error": "In our tests on 74 crystals, 83 quadrupole couplings of various elements lay typically 10% from the measured ones, and within 25% four times in five, though small ones can be far off."}, "notes": ["The gradients are for atoms at rest. Vzz is the tensor's principal value of largest size. A coupling is the size of eQVzz/h, for the isotope's tabulated quadrupole moment Q (Stone, IAEA, INDC(NDS)-0833, 2021). A site's number counts its element's sites in the structure's order.", "Spin–orbit coupling is left out, which can move the gradients at and beside In. In our tests it moved some heavy elements' by next to nothing, and Bi's in Bi₂Se₃ by over half."], "caution": "Some of these results are doubtful; see the notes after them.", "structure": {"cell": {"a": 9.449, "c": 5.918}, "sites": [["Sr", "8c", 0.1009, 0.2991, 0], ["In", "2a", 0, 0, 0.4922], ["S", "2a", 0, 0, 0.0164], ["S", "8c", 0.0983, 0.297, 0.5002]], "relaxed_in": "r²SCAN+rVV10", "starting_structure": "a calculated one from the Alexandria database"}, "values": {"sites": {"Sr": {"Vzz_1e21_V_per_m2": -1.32, "asymmetry": 0.65, "isotope": "87Sr", "quadrupole_coupling_size_MHz": 9.73, "highest_NQR_line_MHz": 1.57}, "In": {"Vzz_1e21_V_per_m2": -0.76, "asymmetry": 0.0, "Vzz_axis": "along c (towards a neighbouring S)", "isotope": "115In", "quadrupole_coupling_size_MHz": 14.3, "highest_NQR_line_MHz": 2.38}, "S1": {"Vzz_1e21_V_per_m2": 12.1, "asymmetry": 0.0, "isotope": "33S", "quadrupole_coupling_size_MHz": 20.3, "highest_NQR_line_MHz": 10.2}, "S2": {"Vzz_1e21_V_per_m2": 4.15, "asymmetry": 0.11, "isotope": "33S", "quadrupole_coupling_size_MHz": 6.96, "highest_NQR_line_MHz": 3.49}}}, "ground_state": {"method": "r²SCAN+rVV10", "program": "dft", "energy_above_hull_meV_per_atom": 76, "magnetic_order": "none"}, "notes_on_the_results": {"notes": ["At In, a coarser mesh of k-points changes the gradient by 6%.", "By Löwdin's projections, In's p orbital along the axis of Vzz holds 0.42 electrons, and the two across it 0.42 each on average. These counts move charge from anions to cations, so they compare only between sites with like neighbours, and to about 0.03 electron. In our tests an imbalance of under 0.2 electron followed the gradient poorly.", "At Sr, S1 and S2, a coarser mesh of k-points may change the gradient by up to a quarter, or by 0.04 × 10²¹ V/m² where it is small."]}, "run_times": {"this_property": ["r²SCAN+rVV10 single point with electric field gradients, 2 runs (10 atoms): 20 s (768 k-points) and 29 s (1,440 k-points) on 16 vCPUs (AMD EPYC).", "r²SCAN+rVV10 single point (10 atoms, 320 k-points): 17 s on 16 vCPUs (AMD EPYC).", "Together these used 18 vCPU-minutes."]}}